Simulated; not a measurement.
{"formula": "V5Te8", "space_group": "P-3m1", "property": "Bader charges", "method": {"name": "r²SCAN+rVV10, with Bader's analysis of the density", "program": "our DFT code", "known_error": "In our tests on over 100 crystals, our DFT code's and VASP's mean charges of an element differed by 0.01 e in the median, and by about 0.3 e at most, in perchlorates, where our DFT code's match a calculation with all the electrons."}, "notes": ["Sites are numbered by element in the order of the structure's list, and are given only where an element's atoms differ by 0.05 e or more.", "A Bader charge is not an oxidation state: in a salt it's usually smaller, and in an alloy it also counts how the atoms share the space.", "Our own script averages the atoms' charges, and gives any maximum of the density on a bond between two like atoms of a non-metal or metalloid to those atoms.", "Electrons between the atoms, as in an electride, count as an atom's unless the density has a maximum there.", "The values leave out spin–orbit coupling.", "The remaining notes are on the crystal's structure and ground state.", "r²SCAN+rVV10 can give a metal moments that are too large, or that the real one lacks, and can choose the wrong order.", "r²SCAN's large moments on V made several metals' volumes over 5% too large in our tests."], "caution": "The crystal's structure or ground state is in some doubt; see the notes after the results.", "structure": {"cell": {"a": 7.76, "c": 6.268}, "sites": [["V", "1a", 0, 0, 0], ["V", "1b", 0, 0, 0.5], ["V", "3e", 0.5, 0, 0], ["Te", "2d", "1/3", "2/3", 0.2515], ["Te", "6i", 0.1682, 0.8318, 0.7461]], "relaxed_in": "r²SCAN+rVV10", "starting_structure": "a guess, made by putting other elements into another crystal's structure, and relaxing or resizing it with learned potentials"}, "values": {"mean_charges_e": {"V": 1.14, "Te": -0.71}, "charges_of_unlike_sites_e": {"Te1": -0.65, "Te2": -0.73}, "mean_basin_volumes_Å3": {"V": 11.8, "Te": 33.5}}, "ground_state": {"method": "r²SCAN+rVV10", "program": "our DFT code", "energy_above_hull_meV_per_atom": 57, "magnetic_order": "ferromagnetic"}, "notes_on_the_results": {"notes": ["The remaining notes are on the crystal's structure and ground state.", "The search of magnetic orders also led to another form, with space group C2/m and 25.16 Å³ per atom, which is 3 meV per atom lower.", "Another structure of this formula, one from the Materials Project in space group C2/m, lies 40 meV per atom below the crystal."]}, "run_times": {"this_property": ["Our DFT code, r²SCAN+rVV10 single point with Bader charges (13 atoms, 384 k-points, spin-polarised): 84 s on 16 vCPUs (AMD EPYC)."]}}